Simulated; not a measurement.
{"formula": "PdTiF6", "space_group": "R-3", "property": "magnetic ground state among collinear orders", "method": {"name": "r²SCAN", "program": "dft", "known_error": "On insulators without a U in our tests, it told rightly whether a magnet has a net moment or is an antiferromagnet in 124 of 135, missed measured ordered moments by 0.4 μB on average, and gave an order to 9 of 22 that really have none. Its competing phases and elements may have used one too. Put on one zero, their energies agreed within 0.13 meV per atom in nine of ten, but about one magnetic run in fifty ended in another state."}, "notes": ["The moments are spins alone, and a site's is that within a sphere whose radius is about 0.4 of its atom's shortest bond."], "caution": "Some of these results are doubtful; see the notes after them.", "structure": {"cell": {"a": 5.152, "c": 14.113}, "sites": [["Pd", "3a", 0, 0, 0], ["Ti", "3b", 0, 0, 0.5], ["F", "18f", 0.0276, 0.3801, 0.2435]], "relaxed_in": "r²SCAN", "starting_structure": "a calculated one, made by putting other elements into a structure from the Materials Project or the Crystallography Open Database and relaxing it with the learned potential PET-OMat"}, "values": {"magnetic_order": "antiferromagnetic", "kind_of_order_is_decided_in_this_method": true, "net_moment_μB_per_formula_unit": 0.0, "site_moments_μB": {"Pd": [1.45, -1.45], "F": [0.05, -0.05]}, "list_of_orders": [{"order": "the ground state's order (spins opposed in 2/3 of the Pd–Pd pairs at 5.15 Å and 1/3 at 5.57 Å)", "energy_meV_per_magnetic_atom": -9.4}, {"order": "spins opposed in none of the Pd–Pd pairs at 5.15 Å and all at 5.57 Å", "energy_meV_per_magnetic_atom": -7.8}, {"order": "spins opposed in 2/3 of the Pd–Pd pairs at 5.15 Å and 2/3 at 5.57 Å", "energy_meV_per_magnetic_atom": -1.8}, {"order": "parallel spins", "energy_meV_per_magnetic_atom": 0}]}, "ground_state": {"method": "r²SCAN", "program": "dft", "energy_above_hull_meV_per_atom": 0}, "notes_on_the_results": {"notes": ["By their coarse meshes of k-points, the list's energies can be several meV off.", "Spins are opposed in 2/3 of the Pd–Pd pairs at 5.15 Å and in 1/3 at 5.57 Å. The spins form alternating (101) layers, 4.3 Å apart.", "This is the lowest state found from five collinear starts. The list's distances and energies, per Pd, are from rougher runs with fewer k-points, on the structure relaxed from parallel spins. With the full k-points, and relaxed only where that promised a gain, this state lies 9.4 meV per Pd below parallel spins. Relaxing this order promised next to no gain, so its structure is the one to which the parallel start relaxed. The list leaves out the state without moments, which lies at +1112.", "Without a U, the gap in r²SCAN of a compound with moments on an open d shell can be several times too narrow."]}}